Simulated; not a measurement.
{"formula": "LiBO2", "space_group": "I-42d", "property": "piezoelectric response", "method": {"name": "r²SCAN, from the Berry phases and stresses of strained cells, the Born charges and the vibrations at Γ, at 0 K", "program": "dft", "known_error": "In our tests of r²SCAN on three crystals like wurtzite, d₃₃ was 2 to 20% from the measured one, and a soft crystal's coefficients, or those whose electrons' and atoms' parts largely cancel, can be much further off."}, "notes": ["The coefficients are the independent ones of one domain, in Voigt's notation, with x along a and y in the plane of a and b. e is for a held strain, and d for a free crystal. Both change sign in the inverted crystal.", "The remaining notes are on the crystal's structure and ground state.", "The measured crystal that matches it was made under high pressure, and may be only metastable at normal pressure.", "The gap in r²SCAN is typically 20 to 30% too narrow, by our tests."], "values": {"largest_longitudinal_e_C_per_m2": 0.52, "largest_longitudinal_d_pC_per_N": 2.3, "largest_shear_d_pC_per_N": 11.4, "size_of_hydrostatic_d_pC_per_N": 0.0, "largest_longitudinal_g_mV_m_per_N": 32.9, "largest_thickness_coupling_k2_percent": 1.0, "largest_shear_thickness_coupling_k2_percent": 4.1, "largest_clamped_film_e31f_C_per_m2": 1.22, "largest_harvesting_figure_GPa": 17.0, "e_C_per_m2": {"e14": 0.06, "e36": 1.22}, "d_pC_per_N": {"d14": 0.4, "d36": 11.4}, "elastic_constants_GPa": {"C11": 344, "C12": 42.2, "C13": 135, "C33": 241, "C44": 174, "C66": 108}}, "structure": {"cell": {"a": 4.177, "c": 6.535}, "sites": [["Li", "4a", 0, 0, 0], ["B", "4b", 0, 0, 0.5], ["O", "8d", 0.3412, 0.25, 0.125]], "relaxed_in": "r²SCAN", "starting_structure": "a measured one from the Crystallography Open Database"}, "ground_state": {"method": "r²SCAN", "program": "dft", "energy_above_hull_meV_per_atom": 0, "magnetic_order": "none"}, "notes_on_the_results": {"notes": ["The longitudinal e is largest in size along (x, y, z) = (0.58, 0.58, 0.58), at +0.52 C/m². Of that, −0.52 comes from the electrons with the atoms held, and +1.04 from the atoms' shifts.", "A plate's most nearly longitudinal thickness vibration has a coupling k² of up to 1.0%, with the plate's normal along (x, y, z) = (0.57, 0.57, 0.59). Along it, the static permittivity with the cell held is 7.7, and the stiffness against stretching is 376 GPa. A shear thickness vibration's k² is up to 4.1%, with the normal along (x, y, z) = (0.78, 0.00, 0.62). Its motion is along (x, y, z) = (0.00, 1.00, 0.00), with an e of 0.63 C/m² in size and a stiffness at zero field of 133 GPa. The static permittivity along that normal is 7.8.", "In a film that its substrate holds in the plane, the transverse coefficient e₃₁,f, which is the charge on its faces for a stretch in the plane, is up to 1.22 C/m² in size, with the film's normal along c. With that normal, e₃₁,f is −1.22 C/m² for a stretch along (x, y, z) = (0.71, −0.71, 0.00), against +1.22 for one across that. Of the −1.22, +0.44 comes from the electrons with the atoms held, and −1.66 from the atoms' shifts, to which the vibration at 307 cm⁻¹ (86% Li and 13% O, by kinetic energy) gives −1.16. The harvesting figure e₃₁,f²/ε is up to 17.0 GPa, with the normal along c, where the film's relative permittivity is 9.9.", "In size, the largest longitudinal d is 2.3 pC/N, along (x, y, z) = (0.58, 0.58, 0.58). The largest voltage coefficient g of a plate with electrodes on its faces, which is d over the free crystal's permittivity, both along its normal, is 32.9 mV m/N, along (x, y, z) = (0.61, 0.61, 0.50). The largest shear coefficient of any cut is 11.4 pC/N in size, with the field along c, and the shear in the plane normal to the field. The crystal isn't polar, so an equal pressure on all sides gives no polarisation."]}, "run_times": {"this_property": ["r²SCAN DFPT Γ-point phonons, permittivity and Born charges with their ground state (8 atoms, 144 k-points, further k-points of its own for the field's response): 16 s on 4 vCPUs (AMD EPYC).", "r²SCAN single point with Berry-phase polarisation, 5 runs (8 atoms, 6×6×6 k-mesh): 4 to 6 s each on 4 vCPUs (AMD EPYC), summing to 24 s.", "Together these used 2.7 vCPU-minutes."]}}